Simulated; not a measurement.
{"formula": "SrPtS3", "space_group": "Pnma", "property": "spin–orbit splittings at the band edges", "method": {"name": "r²SCAN with spin–orbit coupling", "program": "dft", "known_error": "In our tests on 11 semiconductors with no atom heavier than tellurium, r²SCAN's split-off energies were typically 5% under the measured ones (in Carrier and Wei, arXiv:cond-mat/0403409), while its gaps are usually too narrow, and its spin splittings have had only one test against measurement (Sakano et al., arXiv:1205.3005)."}, "notes": ["The bands, and so the gap, were made self-consistent with spin–orbit coupling, with no atom moved.", "The crystal has an inversion, which with time reversal keeps every level twofold, so no band's spins are split.", "Coordinates of k are in the reciprocal axes of the conventional cell."], "values": {"r²SCAN_gap_without_the_coupling_eV": 0.89, "r²SCAN_gap_with_the_coupling_eV": 0.91, "valence_top_at": "near k = (0, 0.04, 0)", "conduction_bottom_at": "near k = (0.33, 0.29, 0)", "valence_spin_splitting_meV": 0, "valence_spin_splitting_coefficient_α_eV_Å": 0, "conduction_spin_splitting_meV": 0, "conduction_spin_splitting_coefficient_α_eV_Å": 0}, "structure": {"cell": {"a": 7.914, "b": 3.758, "c": 13.921}, "sites": [["Sr", "4c", 0.0879, 0.25, 0.1757], ["Pt", "4c", 0.3329, 0.25, 0.9477], ["S", "4c", 0.2003, 0.25, 0.793], ["S", "4c", 0.3399, 0.25, 0.4969], ["S", "4c", 0.4893, 0.25, 0.0949]], "relaxed_in": "r²SCAN", "starting_structure": "a calculated one from the Open Quantum Materials Database"}, "ground_state": {"method": "r²SCAN", "program": "dft", "energy_above_hull_meV_per_atom": 47, "magnetic_order": "none"}, "notes_on_the_results": {"notes": ["Without the coupling, neither edge is a threefold level that lies clear of the other bands, so no split-off energy is given.", "The remaining notes are on the crystal's structure and ground state.", "At its size, the gap in r²SCAN is typically 20 to 40% too narrow, by our tests, and can be under half the real one."]}, "run_times": {"this_property": ["r²SCAN+SOC single point with band energies (20 atoms, 36 k-points, with a search for the band edges over many further k-points): 25 s on 16 vCPUs (AMD EPYC)."]}}